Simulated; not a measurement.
{"formula": "PtCuGa2", "space_group": "P-1", "property": "Bader charges", "method": {"name": "r²SCAN, with Bader's analysis of the density", "program": "our DFT code", "known_error": "In our tests on over 100 crystals, our DFT code's and VASP's mean charges of an element differed by 0.01 e in the median, and by about 0.3 e at most, in perchlorates, where our DFT code's match a calculation with all the electrons."}, "notes": ["Sites are numbered by element in the order of the structure's list, and are given only where an element's atoms differ by 0.05 e or more.", "A Bader charge is not an oxidation state: in a salt it's usually smaller, and in an alloy it also counts how the atoms share the space.", "Our own script averages the atoms' charges, and gives any maximum of the density on a bond between two like atoms of a non-metal or metalloid to those atoms.", "Electrons between the atoms, as in an electride, count as an atom's unless the density has a maximum there.", "The values leave out spin–orbit coupling."], "structure": {"cell": {"a": 4.544, "b": 4.744, "c": 6.507, "alpha": 72.76, "beta": 70.54, "gamma": 72.67}, "sites": [["Pt", "2i", 0.2249, 0.1475, 0.1743], ["Cu", "2i", 0.271, 0.1264, 0.6467], ["Ga", "2i", 0.2209, 0.6847, 0.5043], ["Ga", "2i", 0.2241, 0.7104, 0.0157]], "relaxed_in": "r²SCAN", "starting_structure": "a calculated one from the Alexandria database"}, "values": {"mean_charges_e": {"Pt": -1.07, "Cu": -0.02, "Ga": 0.55}, "charges_of_unlike_sites_e": {"Ga1": 0.45, "Ga2": 0.64}, "mean_basin_volumes_Å3": {"Pt": 21.3, "Cu": 13.0, "Ga": 13.6}}, "ground_state": {"method": "r²SCAN", "program": "our DFT code", "energy_above_hull_meV_per_atom": 112, "magnetic_order": "none"}, "run_times": {"this_property": ["Our DFT code, r²SCAN single point with Bader charges (8 atoms, 847 k-points): 30 s on 16 vCPUs (Intel Xeon)."]}}